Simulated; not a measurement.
{"formula": "Y6PuO12", "space_group": "R-3", "property": "magnetic ordering temperature, exchange couplings and magnons", "method": {"name": "r²SCAN+U (U = 1 eV on Pu) fit to collinear orders' energies, with a classical Monte Carlo", "program": "The DFT code and UppASD 6.0.2", "known_error": "Our tests had too few crystals with such spins to give its error."}, "notes": ["These values belong to the calculated collinear order, which may well not be the real one, and another order would have others.", "The couplings are from the energies of collinear orders, with the relaxed crystal held. 6 runs were made, in cells of up to 38 atoms. The k-meshes have 24 to 27 points. The order's distortion, which is averaged out of the structure, is left out of these runs too. It lowers the calculated order, so the model can understate that order's stability and its ordering temperature.", "The Curie–Weiss temperature is much rougher than an ordering temperature, and can have the wrong sign where couplings compete.", "With the same couplings, quantum spins S would have mean-field and Curie–Weiss temperatures (S + 1)/S times as large as these classical ones.", "With a U the couplings and magnons may still be too strong. Classical spins order too low, which can hide that in the temperature.", "The remaining notes are on the crystal's structure and ground state.", "r²SCAN+U can choose the wrong magnetic order, or give one to a crystal that really has none."], "caution": "Some of these results are doubtful; see the notes after them.", "values": {"neel_temperature_K": null}, "structure": {"cell": {"a": 9.904, "c": 9.386}, "sites": [["Y", "18f", 0.0389, 0.252, 0.6419], ["Pu", "3a", 0, 0, 0], ["O", "18f", 0.0308, 0.2216, 0.3988], ["O", "18f", 0.0386, 0.196, 0.8875]], "relaxed_in": "r²SCAN+U (U = 1 eV on Pu)", "starting_structure": "a calculated one from the Alexandria database"}, "ground_state": {"method": "r²SCAN+U", "program": "dft", "energy_above_hull_meV_per_atom": 0, "magnetic_order": "antiferromagnetic", "kind_of_order_is_decided_in_this_method": false}, "notes_on_the_results": {"notes": ["Because of the f moments of Pu, none of the figures below is given as a value.", "They are fitted to E = −Σ J e·e over pairs of unit vectors, so a positive J favours parallel spins. There are 3 couplings, out to 9.4 Å, which take in those of longer bonds. They have as many terms as there are energies, so nothing tests the fit. The spins are Pu 2.0 μB, by the orders' net moments. Spin–orbit coupling is left out, and the functional describes the f moments of Pu badly, so what follows may be far from the truth.", "The chief couplings in meV, each with the first atom's number of such neighbours and how their spins lie: Pu–Pu −0.04 (6 at 6.52 Å, 67% opposed), −0.07 (6 at 8.48 Å, 67% opposed), +0.01 (2 at 9.39 Å, parallel).", "All of one atom's couplings add up to: Pu +0.25 meV. In such a sum each counts as positive where it favours this order. In the model, parallel spins lie 0.44 meV per spin above this order, with the structure held.", "Cooled in UppASD, the model ends in a spiral or canted state, 0.10 meV per spin below this order. That gain is 45.8% of the cooled state's energy. In that state the Pu–Pu pairs at 6.52 Å that are opposed in this order have a mean cosine of −0.17, and the Pu–Pu pairs at 8.48 Å that are parallel in this order have a mean cosine of −0.94.", "In a classical Monte Carlo (UppASD) the cooled state orders at 1.2 K, against 1.7 K in mean field. That state isn't the collinear order that was calculated. The order's stiffness depends on distant couplings, which stand in for all longer ones, so the Monte Carlo's figure is rough. The Curie–Weiss temperature is −2.4 K for these classical spins.", "The remaining notes are on the crystal's structure and ground state.", "The ground state's moments on plutonium are the spins alone, without the orbital moments that spin–orbit coupling brings. The real moments on plutonium, and their order, may be quite different, or they may vanish.", "The magnetic order is undecided, since the lowest states are too close to rank with confidence.", "The gap depends on the order: in r²SCAN+U and on the same k-points, another state, with a net moment of 2.0 μB per formula unit, has a gap that is 0.07 eV narrower.", "An order of the f orbitals strains the crystal by up to 0.3% and shifts atoms by up to 0.02 Å, which is averaged out in the structure that is given."]}, "run_times": {"this_property": ["r²SCAN+U single point, 6 runs (38 atoms, spin-polarised): from 53 s to 1.9 min (both of those: 24 k-points) on 16 vCPUs (Intel Xeon), summing to 7.8 min.", "UppASD, classical Heisenberg Monte Carlo temperature scan with the model's ground state (2 spins and 14 couplings per cell, supercells of some thousands of spins): 35 s on 16 vCPUs (AMD EPYC).", "Together these used 2.2 vCPU-hours."]}}